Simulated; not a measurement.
{"formula": "YOs2Si2", "space_group": "I4/mmm", "property": "orbital make-up of the electronic states", "method": {"name": "r²SCAN, with Löwdin's projections of the states", "program": "our DFT code", "known_error": "In our tests on 61 crystals, our DFT code and VASP agreed within 0.05 eV on a centre and 1 point on a share nine times in ten, but another choice of orbitals often changes a share by 10 to 60% of itself, and typically moves a centre by 0.1 eV, or by 0.3 for an early metal's d and 0.7 for a metal's p."}, "notes": ["Our DFT code projects the states on free atoms' orbitals, made orthogonal by Löwdin's method, and our own script averages over energy, so counts and shares are approximate.", "A shell's centre is the mean energy of the middle 80% of its filled states, over all its element's atoms, and its marks are the means around their 10% and 90% points. Its count includes its share of the bonds, so a formally empty shell has one too.", "Energies are from the Fermi level, and states are counted down to −12 eV, or −17 for Y 4d and Si 3p. A shell may have gaps between its marks, so its centre is a mean and needn't be a level. Weight in a distant band can pull a mark far out, and the centre too.", "Densities of states are of both spins, and are converged to about 5%, except beside narrow peaks and in dips. Those at the Fermi level are averaged over about 0.1 eV, so beside a steep edge they take in its tail.", "The rest of the states lies in shells that aren't named, such as most elements' outer s, or in no orbital, as between the atoms. Most metals' empty p shells aren't projected on, so their neighbours' counts and shares take in part of that weight.", "The d shell of Y is wide enough to take in part of the neighbours' states, so its weight in the filled states and at the Fermi level can be too high.", "These states are calculated without spin–orbit coupling, which would split Os 5d."], "values": {"filled_shells": {"Y 4d": {"electrons_per_atom": 2.0, "centre_eV": -2.85, "lower_mark_eV": -7.9, "upper_mark_eV": -0.3}, "Os 5d": {"electrons_per_atom": 7.3, "centre_eV": -2.68, "lower_mark_eV": -5.6, "upper_mark_eV": -0.7}, "Si 3p": {"electrons_per_atom": 2.8, "centre_eV": -4.0, "lower_mark_eV": -6.8, "upper_mark_eV": -1.5}}, "states_at_the_fermi_level_per_eV_per_atom": 0.52, "mean_states_per_eV_per_atom_in_ranges_from_the_fermi_level": {"−1.5 to 0 eV": 0.75, "−0.3 to 0 eV": 0.68, "0 to 0.3 eV": 0.44, "0 to 1.5 eV": 0.32}, "shares_at_the_fermi_level_percent": {"Os 5d": 54, "Y 4d": 22, "Si 3p": 11, "the rest": 12}, "states_at_the_fermi_level_per_eV_per_atom_of_its_element": {"Y 4d": 0.58, "Os 5d": 0.7, "Si 3p": 0.15}}, "structure": {"cell": {"a": 4.164, "c": 9.621}, "sites": [["Y", "2a", 0, 0, 0], ["Os", "4d", 0, 0.5, 0.25], ["Si", "4e", 0, 0, 0.3704]], "relaxed_in": "r²SCAN", "starting_structure": "a calculated one from the Materials Project"}, "ground_state": {"method": "r²SCAN", "program": "our DFT code", "energy_above_hull_meV_per_atom": 0, "magnetic_order": "none"}, "notes_on_the_results": {"notes": ["Within 1.5 eV of the Fermi level the density of states, per eV and atom and averaged over about 0.1 eV, is highest (0.96) at −1.30 eV. It stays above half of that from −2.83 to +0.08 eV, which reaches beyond those 1.5 eV. Within 1.5 eV of the Fermi level it is lowest (0.24) at +1.00 eV."]}, "run_times": {"this_property": ["Our DFT code, r²SCAN single point with density of states (5 atoms, 9×9×9 k-mesh, 17×17×17 k-mesh for the density of states): 24 s on 4 vCPUs (AMD EPYC)."]}}